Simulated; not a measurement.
{"formula": "InRuO4", "space_group": "P2_1/c", "property": "lattice thermal conductivity", "of": {"temperature_K": 300}, "method": {"name": "the phonons' Boltzmann equation with three-phonon, four-phonon and isotope scattering but none by spins, and wave-like tunnelling between branches, on forces from r²SCAN", "program": "The DFT code, phono3py 4.13 and FourPhonon 1.3, with our own scripts for the force constants", "known_error": "In our test of r²SCAN near 300 K on 44 crystals that are bonded in three dimensions, it lay typically 13% above single crystals' measured values and 50% above polycrystals', and one in ten was off by a factor of 2. None of those was a metal or a magnet, or held hydrogen."}, "notes": ["The crystal is taken as perfectly ordered, and any mixing of its elements on one kind of site, as in a solid solution, would usually lower the conductivity, and greatly if their masses differ widely.", "The conductivity is a mean over directions, for the perfect lattice as it is at 0 K, whether or not that survives to this temperature.", "The force constants were fitted to the forces in 58 randomly displaced supercells, with Born charges found by perturbation theory with PBEsol+U, on the crystal as relaxed in that, with a U of 3.5 eV on Ru.", "The forces are those of the antiferromagnetic state that was calculated, at 0 K. Heat that the spins carry is left out, and so is their scattering of phonons. That scattering would lower the lattice's part, above all where the spins are disordered. In our test at 300 K, MnF₂, MnO and MnTe, and NiO and Fe₂O₃ with a U, came out at 0.7 to 1.4 times their measured conductivities, but Cr₂O₃ at 3.4 times.", "The strongest bonds set the cubic forces' share, which says little of a loosely held atom.", "The carriers' medians are weighted by the heat that each mode carries, and that of the free path needn't be the product of the other two. These medians follow whichever modes still carry the heat, so more scattering can raise them.", "Branches are counted from the lowest at each wavevector.", "The phonons' mesh has 729 wavevectors, and a listed mode's share of the heat is that of all its equivalent wavevectors together. The modes nearest Γ also stand for the longer waves that the mesh misses, so their shares, and those of the lowest frequencies, depend on the mesh.", "Tunnelling between branches is in the conductivity, and is left out of the shares of the heat and of the medians.", "The grains' walls are taken to scatter every phonon. The values by axis within one grain have the bulk crystal's tunnelling.", "The heat capacity and the diffusivity too are the vibrations' alone.", "Wavevectors q are in the reciprocal axes of the conventional cell.", "The remaining notes are on the crystal's structure and ground state.", "r²SCAN can choose the wrong magnetic order, or give one to a crystal that really has none."], "caution": "The crystal's structure or ground state is in some doubt; see the notes after the results.", "values": {"conductivity_W_per_m_K": 12, "conductivity_by_axis_W_per_m_K": {"a": 12, "b": 10, "c": 12}, "principal_conductivities_W_per_m_K": [10, 11, 15], "isotopically_pure_conductivity_W_per_m_K": 12, "conductivity_in_100_nm_grains_W_per_m_K": 7.1, "conductivity_by_axis_within_one_100_nm_grain_W_per_m_K": {"a": 6.8, "b": 6.5, "c": 7.3}, "frequency_below_which_heat_is_carried_in_100_nm_grains_cm-1": {"50%": 108, "90%": 244}, "percent_of_heat_by_the_lowest_three_branches_in_100_nm_grains": 53, "lattice_thermal_diffusivity_mm2_per_s": 4.4, "isochoric_heat_capacity_MJ_per_m3_K": 2.69, "heat_carriers": {"median_free_path_nm": 58, "median_speed_km_per_s": 3.3, "median_lifetime_ps": 15, "percent_of_heat_capacity_that_carries_half_the_heat": 0.93}, "frequency_below_which_heat_is_carried_cm-1": {"50%": 70, "90%": 194}, "percent_of_heat_by_frequency_cm-1": {"0 to 50": 31, "50 to 100": 35, "100 to 150": 15, "150 to 200": 9, "200 to 250": 4, "250 to 300": 2, "over 300": 3}, "percent_of_heat_by_branch": {"1": 33, "2": 19, "3": 19, "4": 3, "5": 5, "6": 4, "7 to 36": 18}, "modes_that_carry_the_most_heat": [{"branch": 3, "at": "q = (0, 0, 1/9)", "equivalent_wavevectors": 2, "frequency_cm-1": 52, "speed_km_per_s": 7.3, "lifetime_ps": 48, "percent_of_heat": 3.0}, {"branch": 3, "at": "q = (1/9, 0, 0)", "equivalent_wavevectors": 2, "frequency_cm-1": 51, "speed_km_per_s": 7.4, "lifetime_ps": 43, "percent_of_heat": 2.7}, {"branch": 1, "at": "q = (0, 0, 1/9)", "equivalent_wavevectors": 2, "frequency_cm-1": 25, "speed_km_per_s": 3.5, "lifetime_ps": 170, "percent_of_heat": 2.5}, {"branch": 1, "at": "q = (1/9, 0, 0)", "equivalent_wavevectors": 2, "frequency_cm-1": 24, "speed_km_per_s": 3.3, "lifetime_ps": 180, "percent_of_heat": 2.4}, {"branch": 1, "at": "q = (1/9, 0, −1/9)", "equivalent_wavevectors": 2, "frequency_cm-1": 29, "speed_km_per_s": 3.6, "lifetime_ps": 140, "percent_of_heat": 2.2}, {"branch": 1, "at": "q = (0, 1/9, 0)", "equivalent_wavevectors": 2, "frequency_cm-1": 29, "speed_km_per_s": 3.6, "lifetime_ps": 100, "percent_of_heat": 1.9}, {"branch": 1, "at": "q = (0, 1/9, 1/9)", "equivalent_wavevectors": 4, "frequency_cm-1": 30, "speed_km_per_s": 3.4, "lifetime_ps": 71, "percent_of_heat": 1.9}, {"branch": 1, "at": "q = (1/9, 1/9, 0)", "equivalent_wavevectors": 4, "frequency_cm-1": 32, "speed_km_per_s": 3.7, "lifetime_ps": 60, "percent_of_heat": 1.8}], "heat_capacity_weighted_anharmonic_linewidth_percent_of_frequency": 1.5, "cubic_forces_at_classical_thermal_displacements_percent_of_harmonic": 15, "four_phonon_percent_of_heat_carrying_phonons_scattering": 5, "tunnelling_percent_of_conductivity": 2}, "structure": {"cell": {"a": 5.678, "b": 4.74, "c": 5.579, "beta": 110.56}, "sites": [["In", "2a", 0, 0, 0], ["Ru", "2d", 0.5, 0, 0.5], ["O", "4e", 0.1721, 0.1656, 0.377], ["O", "4e", 0.3704, 0.7123, 0.679]], "relaxed_in": "r²SCAN", "starting_structure": "a calculated one from the Alexandria database"}, "ground_state": {"method": "r²SCAN", "program": "dft", "energy_above_hull_meV_per_atom": 5, "magnetic_order": "antiferromagnetic"}, "notes_on_the_results": {"notes": ["The direction of the lowest principal value lies along b.", "The conductivity would be 5% higher without four-phonon scattering, and unchanged in the relaxation-time approximation.", "Our own correction for the longest sound waves, which phono3py's mesh samples poorly, gives 14% of the conductivity.", "Tunnelling isn't calculated again for the mean values without four-phonon scattering, with one isotope of each element and in grains, but is held at 0.30 W/(m K).", "By the fitted force constants, the lowest optical mode at Γ is 102 cm⁻¹, with 71% of its kinetic energy on In and 22% on Ru; and the lowest mode of the waves that double the cell, at q = (1/2, 1/2, 1/2), is 64 cm⁻¹, with 77% of its kinetic energy on In and 13% on Ru.", "A separate calculation of its harmonic spectrum, by frozen waves, found no imaginary mode at its own wavevectors.", "The remaining notes are on the crystal's structure and ground state.", "Without a U, the gap in r²SCAN of a compound with moments on an open d shell can be several times too narrow.", "The ground state leaves out spin–orbit coupling, which is strong on Ru, and can change or remove the moments, and with them the order and any gap."]}, "run_times": {"this_property": ["Drawing of randomly displaced supercells: 2 s on 4 vCPUs (AMD EPYC).", "r²SCAN single point, 62 runs (spin-polarised): from 25 s (72 atoms, 8 k-points) to 2.3 min (120 atoms, 12 k-points) on 16 vCPUs (AMD EPYC), summing to 72 min.", "PBEsol+U single point (24 atoms, 32 k-points, spin-polarised): 19 s on 4 vCPUs (AMD EPYC).", "PBEsol+U single point, 2 runs (24 atoms, spin-polarised): 10 s (192 k-points) and 14 s (144 k-points) on 16 vCPUs (AMD EPYC).", "PBEsol+U relaxation (24 atoms, 64 k-points, spin-polarised, 5 steps): 27 s on 16 vCPUs (AMD EPYC).", "PBEsol+U single point with band energies, 3 runs (24 atoms, 144 k-points, spin-polarised): from 16 s (bands at 15 k-points) to 33 s (bands at 153 k-points) on 16 vCPUs (AMD EPYC), summing to 68 s.", "PBEsol+U DFPT permittivity and Born charges with their ground state (24 atoms, 105 k-points, 640-point k-mesh for the field's response in a reduced basis, spin-polarised): 10 min on 32 vCPUs (AMD EPYC).", "phono3py and FourPhonon, phonon Boltzmann transport with three-phonon scattering and randomly sampled four-phonon processes, after a fit of force constants to given forces (12 atoms, 729 three-phonon q-points): 6.4 min on 16 vCPUs (AMD EPYC).", "Together these used 27 vCPU-hours."]}}